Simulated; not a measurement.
{"formula": "AgScCr2O8", "space_group": "I-4m2", "property": "Seebeck coefficient against doping and temperature", "of": {"carriers": "electrons"}, "method": {"name": "Boltzmann equation at a constant relaxation time, on HSE06's bands with spin–orbit coupling, as our own script fitted them to its levels and r²SCAN's", "program": "The DFT code and BoltzTraP2 26.3.1", "known_error": "In our tests on 16 doped crystals with gaps under 1 eV in r²SCAN, it missed 66 measured coefficients by 20 μV/K in the median, and nine in ten by under 70."}, "notes": ["BoltzTraP2 interpolated the bands from 55 k-points that symmetry leaves distinct, and misses further points near the edges by about 1 meV.", "Each mass is that of one parabolic band with as many electrons and the same conductivity or Seebeck coefficient.", "The values without an axis are for grains of all orientations side by side.", "While one sign of carrier conducts, the coefficient depends on how the relaxation time changes with energy, and not on its length. The second set of values has scattering in proportion to the density of states, which in doped crystals missed measurements by more, nearly always falling short, and sometimes had the wrong sign.", "Doping only moves the Fermi level in the static crystal's bands, which is crude at 10²¹ per cm³. Phonon drag and polarons are left out, and whether the crystal can be so doped or so heated isn't calculated."], "caution": "Some of these results are doubtful; see the notes after them.", "structure": {"cell": {"a": 6.974, "c": 6.085}, "sites": [["Ag", "2a", 0, 0, 0], ["Sc", "2c", 0, 0.5, 0.25], ["Cr", "2b", 0, 0, 0.5], ["Cr", "2d", 0, 0.5, 0.75], ["O", "8i", 0.1965, 0, 0.6505], ["O", "8i", 0.3209, 0, 0.0729]], "relaxed_in": "r²SCAN", "starting_structure": "a calculated one from the Alexandria database"}, "values": {"net_doping_per_cm3": [1e+18, 1e+19, 1e+20, 1e+21], "seebeck_coefficient_microvolt_per_K": {"300 K": [-525, -329, -148, -38], "600 K": [-620, -422, -231, -88], "900 K": [-689, -491, -297, -138]}, "seebeck_coefficient_with_scattering_by_density_of_states_microvolt_per_K": {"300 K": [-473, -278, -106, 3], "600 K": [-562, -364, -175, -15], "900 K": [-618, -420, -225, -50]}, "seebeck_coefficient_by_axis_microvolt_per_K": {"a": {"300 K": [-525, -329, -148, -36], "600 K": [-620, -422, -231, -86], "900 K": [-688, -490, -297, -138]}, "c": {"300 K": [-525, -329, -148, -41], "600 K": [-620, -423, -232, -92], "900 K": [-690, -492, -299, -139]}}, "conductivity_over_relaxation_time_1e18_per_ohm_m_s": {"300 K": [0.021, 0.21, 2.0, 16], "600 K": [0.019, 0.19, 1.8, 14], "900 K": [0.015, 0.15, 1.5, 11]}, "conductivity_over_relaxation_time_by_axis_1e18_per_ohm_m_s": {"a": {"300 K": [0.021, 0.21, 2.1, 16], "600 K": [0.019, 0.19, 1.9, 14], "900 K": [0.015, 0.15, 1.5, 11]}, "c": {"300 K": [0.02, 0.2, 2.0, 16], "600 K": [0.018, 0.18, 1.8, 13], "900 K": [0.015, 0.15, 1.4, 11]}}, "undoped_seebeck_coefficient_microvolt_per_K": {"900 K": -605}, "undoped_seebeck_coefficient_with_scattering_by_density_of_states_microvolt_per_K": {"900 K": -865}, "undoped_seebeck_coefficient_by_axis_microvolt_per_K": {"a": {"900 K": -615}, "c": {"900 K": -585}}, "undoped_conductivity_over_relaxation_time_1e18_per_ohm_m_s": {"900 K": 0.00013}, "undoped_conductivity_over_relaxation_time_by_axis_1e18_per_ohm_m_s": {"a": {"900 K": 0.00013}, "c": {"900 K": 0.00013}}, "undoped_carriers_of_each_sign_per_cm3": {"900 K": 6800000000000000.0}, "fermi_level_above_the_conduction_band_bottom_eV": {"300 K": [-0.09, -0.03, 0.05, 0.24], "600 K": [-0.25, -0.12, 0.01, 0.21], "900 K": [-0.43, -0.25, -0.07, 0.16]}, "conductivity_mass_in_electron_masses": {"300 K": [1.3, 1.3, 1.4, 1.7], "600 K": [1.5, 1.5, 1.5, 2.1], "900 K": [1.9, 1.9, 1.9, 2.6]}, "seebeck_mass_in_electron_masses": {"300 K": [1.3, 1.3, 1.3, 1.3], "600 K": [1.3, 1.3, 1.3, 1.6], "900 K": [1.5, 1.5, 1.5, 1.8]}, "highest_power_factor_over_relaxation_time_1e10_W_per_m_K2_s": {"300 K": 4.5, "600 K": 12, "900 K": 21}, "doping_at_that_power_factor_per_cm3": {"300 K": 1e+20, "600 K": 3e+20, "900 K": 1e+21}, "seebeck_coefficient_at_that_power_factor_microvolt_per_K": {"300 K": -133, "600 K": -143, "900 K": -138}, "gap_of_these_bands_eV": 1.73}, "ground_state": {"method": "r²SCAN", "program": "dft", "energy_above_hull_meV_per_atom": 35, "magnetic_order": "none"}, "notes_on_the_results": {"notes": ["The bands are r²SCAN's, corrected by a fit to HSE06's own levels at 38 k-points. Near the edges the fit misses a point that is left out of it by about 4 meV, on average.", "The bands have a gap of 1.73 eV, against a gap of 0.79 eV in r²SCAN with spin–orbit coupling.", "Within 0.3 eV of their bottom, the conduction bands have minima at Γ (one valley).", "The undoped values hang on the gap, and the coefficient above all on the assumption that electrons and holes have the same relaxation time. At 900 K they hold only for a perfect crystal, since a real one's defects can outnumber so few carriers. At 900 K the coefficient can be tens of μV/K off, since the sums count no state over 18 kT from the Fermi level. At 300 and 600 K the gap is too wide for the sums to give them.", "The highest power factor is sought among the dopings of 10¹⁷ to 10²¹ per cm³ that give the coefficient the carriers' own sign, and leave the Fermi level within 0.5 eV of the gap. At 900 K it is still rising at one of those limits.", "The remaining notes are on the crystal's structure and ground state.", "At its size, the gap in r²SCAN is typically 20 to 40% too narrow, by our tests, and can be under half the real one."]}, "run_times": {"this_property": ["r²SCAN+SOC single point with band energies, 4 runs (12 atoms, 5×5×5 k-mesh): from 5 s (bands at 6 k-points) to 19 s (bands at 36 k-points) on 16 vCPUs, summing to 47 s.", "Gaussian-process model of a hybrid's correction to the bands, 3 runs: 1 to 2 s each on 4 vCPUs (AMD EPYC), summing to 5 s.", "HSE06+SOC single point with band energies, 2 runs (12 atoms, 3×3×3 k-mesh, light settings): 68 s (bands at 14 k-points) and 2.2 min (bands at 18 k-points) on 16 vCPUs.", "BoltzTraP2, band interpolation and Boltzmann transport (12 atoms, 18 bands, 55 irreducible k-points): 9 s on 4 vCPUs (AMD EPYC).", "BoltzTraP2, band interpolation and search for valleys (12 atoms, 18 bands, 55 irreducible k-points): 3 s on 4 vCPUs (AMD EPYC).", "Together these used 67 vCPU-minutes."]}}